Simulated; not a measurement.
{"fragment": "Al(CH3CH(CH2)CH3)3Cl", "formula": "AlC12H27Cl", "abbreviations": {"CH3CH(CH2)CH3": "isobutyl, C4H9"}, "face": "η₂-CuAl(001)", "about": "Part of a network of reactions for the thermal atomic layer deposition of CuAl on itself. The slab was cut from the crystal at rev-vdW-DF2's lattice (a = 12.064, b = 4.085, c = 6.914 Å), and is 11.3 Å thick, with its lowest 70% of atoms held and Al and Cu outermost. That cell is monoclinic, with β = 124.9°. In rev-vdW-DF2 it had the lowest surface energy of 43 endings of 6 low-index faces that aren't polar, each in its smallest cell, at chemical potentials midway between those of the film's equilibria with its two neighbouring solids. In rev-vdW-DF2's tests of this slab with Cl, CO and an adatom, a finer k-mesh than the energies' moved an energy of adsorption by up to 0.02 eV (1.6%), a wider cell (where the site was the same) by 0.01 eV (1.1%), and more held layers by 0.05 eV (3.6%), where the percentages are of those energies' mean size. The film is taken to be this form of the crystal, though it may grow in another, or be amorphous.", "method": "Plane-wave PAW DFT. rev-vdW-DF2 made the structures and vibrations, from starts that learned potentials proposed, and r²SCAN+rVV10, optB88-vdW and RPBE are single points on those structures. optB88-vdW is close kin to rev-vdW-DF2, so their agreement shows little, and RPBE has no dispersion, so it binds large fragments too weakly. A star marks what is adsorbed. Each fragment is alone in its cell on a clean face, where a film that grows is crowded and rough. Energies are electronic, with no zero-point energy unless they say so. The slab is Al72Cu66, with its lowest 96 atoms held, in a cell of 1.48 nm² by 32.5 Å, with a dipole correction. Its k-mesh is 2×2 shifted for structures and 3×3 shifted for energies, which are extrapolated from a Gaussian smearing of 0.2 eV. Each energy had a search for lower electronic states. rev-vdW-DF2's also tested for a magnet, and the other methods have spin only where it found one. Free molecules and solids were relaxed in rev-vdW-DF2 too, in cells and meshes of their own, and each method has one cutoff for them and the slab. Atoms count as bonded within 1.22 times the sum of their covalent radii plus 0.1 Å, and hollows of different stacking aren't told apart. Wavenumbers are with the slab held still, so by the reduced mass the stretch of a bond to one of its atoms is too low, by up to about half where that atom is much the lighter.", "search": "The learned potential PET-MAD relaxed 112 starts, which were made by docking it at random sites. It then tried 96 changes to the lowest. Another learned potential relaxed 144 more starts. DFT relaxed 4 of the proposed structures.", "known_errors": ["Against 9 binding energies of H, O and small molecules on Ru, Rh and Ir, derived from measurements, the mean absolute error was 0.33 eV (29% of the mean size) in rev-vdW-DF2, 0.49 (43%) in r²SCAN+rVV10, 0.33 (29%) in optB88-vdW and 0.29 (25%) in RPBE. In rev-vdW-DF2, all of them were too strong. RPBE's error is mostly that of NH₃ and two alkanes, which it binds too weakly or not at all. In rev-vdW-DF2, 7 differences between them of over 0.2 eV (0.61 on average) were 25% off, and 100% had the right sign. So rev-vdW-DF2 missed our pass mark (0.2 eV and 25%, with differences under 50% off and 85% right in sign). Trends between faces are barely tested. No measured case had a halogen, a precursor or a large ligand, or was on Mo or a compound.", "In all 26 whole reactions that were checked against tabulated enthalpies (of metal halides, carbonyls and RuO₄), all four methods put the way from the gaseous precursor to the film too far uphill, by a mean 1.6 to 1.9 eV a molecule (47% to 57% of the mean size). Their spread doesn't show this error, and how it's shared among the steps is unknown.", "A random 75 early fragments were searched again, about three times as hard and from another seed. In rev-vdW-DF2 that found a state over 0.1 eV lower (3% of a mean formation energy) in 6 of them, by at most 0.8 eV. The larger ones among them had had about 50 to 65 starts on PET-MAD, where later ones have 112."], "first_starts_that_became_something_else_on_PET-MAD": {"Al(CH3CH(CH2)CH3)2Cl* + CH3CH(CH2)CH3*": 22, "Al(CH3CH(CH2)CH3)3* + Cl*": 12, "Al(CH3CH(CH2)CH3)2* + CH3CH(CH2)CH3* + Cl*": 2, "Al(CH3CH(CH2)CH3)Cl* + 2 CH3CH(CH2)CH3*": 1}, "formation_energy_eV": {"reaction": "Al(solid) + 12 CH4(g) + HCl(g) → Al(CH3CH(CH2)CH3)3Cl* + 11 H2(g)", "rev-vdW-DF2": 4.57, "r²SCAN+rVV10": 5.31, "optB88-vdW": 4.04, "RPBE": 8.39, "range": "4.35 eV, 78% of their mean size (1.27 eV without RPBE)", "signs": "agree"}, "in_rev-vdW-DF2": {"bonded": "C to 1 Al; Cl to 1 Al", "bonds_to_the_slab_Å": {"C2–Al(s)": [2.51], "Cl41–Al(s)": [2.31]}, "own_bonds_Å": {"Al1–C2": 2.05, "C2–C5": 1.53, "C5–C7": 1.53, "C5–C11": 1.53, "Al1–C15": 2.0, "C15–C18": 1.54, "C18–C20": 1.53, "C18–C24": 1.53, "Al1–C28": 1.99, "C28–C31": 1.54, "C31–C33": 1.53, "C31–C37": 1.53, "Al1–Cl41": 2.4}, "bader_charge_e": -0.96, "bader_charges_e": {"Al1": 2.26, "C2": -0.7, "C5": 0.07, "C7": 0.02, "C11": 0.02, "C15": -0.65, "C18": 0.08, "C20": 0.01, "C24": 0.02, "C28": -0.66, "C31": 0.09, "C33": 0.03, "C37": 0.02, "Cl41": -0.87}, "work_function_eV": {"clean": 4.1, "with_it": 4.3}, "largest_move_of_a_slab_atom_Å": 0.23, "poses_and_their_eV_above_it_on_the_structures_mesh": [["C to 1 Al; Cl to 1 Al", 0.0], ["C to 1 Al; Cl to 1 Al", 0.06]], "structure_Å": "Al1 0.00 0.00 3.77; C2 -1.58 0.25 2.49; H3 -0.98 0.76 1.70; H4 -1.83 -0.80 2.23; C5 -2.80 1.07 2.93; H6 -3.47 1.24 2.04; C7 -3.66 0.30 3.94; H8 -3.96 -0.68 3.54; H9 -4.57 0.87 4.19; H10 -3.10 0.12 4.87; C11 -2.41 2.46 3.43; H12 -1.81 2.40 4.35; H13 -1.82 3.00 2.68; H14 -3.31 3.05 3.66; C15 1.16 1.63 3.83; H16 0.67 2.41 3.21; H17 1.12 2.02 4.87; C18 2.63 1.54 3.40; H19 2.65 1.16 2.35; C20 3.31 2.91 3.39; H21 3.35 3.33 4.41; H22 2.75 3.63 2.76; H23 4.35 2.85 3.01; C24 3.43 0.55 4.25; H25 4.48 0.49 3.92; H26 3.44 0.88 5.31; H27 3.01 -0.46 4.22; C28 -0.26 -1.08 5.41; H29 -1.14 -0.67 5.96; H30 0.60 -0.87 6.07; C31 -0.43 -2.61 5.32; H32 0.47 -3.03 4.82; C33 -0.52 -3.26 6.70; H34 0.36 -3.01 7.31; H35 -1.41 -2.89 7.24; H36 -0.59 -4.35 6.64; C37 -1.65 -3.02 4.48; H38 -2.57 -2.60 4.90; H39 -1.76 -4.11 4.44; H40 -1.57 -2.66 3.44; Cl41 1.11 -1.62 2.38; Al(s) -2.03 -0.13 0.05; Al(s) 1.55 -1.09 0.17"}, "run_times": ["a search for a fragment's poses with the learned potential PET-MAD (179 atoms): 1,495 s on 16 vCPUs (AMD EPYC).", "relaxations with a learned potential, and not DFT (179 atoms): 38 s on one shared H100.", "rev-vdW-DF2 relaxation of a slab, 5 runs (138 to 179 atoms): 83 to 2,471 s each on 16 vCPUs (AMD EPYC, Intel Xeon).", "rev-vdW-DF2 single point on a slab, with a search for lower electronic states, 2 runs (138 atoms): 90 to 784 s each on 16 vCPUs (AMD EPYC).", "r²SCAN+rVV10 single point on a slab, with a search for lower electronic states, 2 runs (138 to 179 atoms): 339 to 448 s each on 16 vCPUs (AMD EPYC).", "optB88-vdW single point on a slab, with a search for lower electronic states, 2 runs (138 to 179 atoms): 152 to 182 s each on 16 vCPUs (AMD EPYC).", "RPBE single point on a slab, with a search for lower electronic states, 2 runs (138 to 179 atoms): 117 to 118 s each on 16 vCPUs (AMD EPYC).", "a run of the DFT code that needed more memory (179 atoms): 351 s on 16 vCPUs (Intel Xeon).", "rev-vdW-DF2 single point on a slab, with a search for lower electronic states (179 atoms): 402 s on 32 vCPUs (AMD EPYC).", "rev-vdW-DF2 force constants of an adsorbate by finite differences in the DFT code, 7 runs (179 atoms): 1,248 to 4,250 s each on 16 vCPUs (AMD EPYC, Intel Xeon)."]}